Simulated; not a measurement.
{"material": "Im-3m K(100) on Pnma TiSi(110)", "family": "joints between two conductors", "design": {"substrate": "TiSi", "film": "K", "fit": 1}, "method": "One abrupt interface between two stoichiometric slabs in vacuum, at 0 K, with the film strained to the substrate. Indices are on the axes of each space group's standard setting. Each crystal was relaxed beforehand in r²SCAN+rVV10 in VASP. The learned potential PET-MAD ranked its faces and endings, and with D3 chose the arrangement, and but for magnetic metals and some other magnets set the film's thinning and inner displacements and each slab's far face, which DFT holds as they are. r²SCAN+rVV10 in our DFT code (PAW, 480 eV, dipole correction) relaxed up to 6 Å on each side of the interface, and the same atoms of each slab alone, for up to three pairs of endings. The values are those of the pair with the highest work of separation less the cost of its two cuts, which is the potential's less what the bare slabs gain in DFT.", "check_against_measurements": {"summary": "The works were compared with published values for 30 pairs. The 6 pairs of solid elements, whose values rest on estimated surface energies, were 0.27 J/m² off (root mean square), but the 24 of a metal on a carbide, nitride or boride, mostly measured as liquid drops and then raised by 28% (the median by which the solid metals' calculated surface energies exceed their liquids' measured surface tensions), were 1.3 J/m² too high on average, and their differences hardly beat predicting none (1.15 against 1.26 J/m²). The work functions of 41 faces, nearly all of elements, were 0.31 eV off, and 0.11 eV too low on average. Works between other compounds, and the distance, are unchecked. About a fifth of the library was added after this comparison: most of its magnets, ordered alloys and semimetals, every crystal of over 24 atoms, and those with Pr, Nd or a noble gas.", "properties": {"work of separation": {"bar": "missed, with an error in a change of 1.18 J/m², against a bar of 0.45 and 1.44 for predicting no change", "least_change_taken_as_resolved": "1.45 J/m²"}, "contact potential": {"bar": "missed, with an error in a change of 0.41 eV, against a bar of 0.30 and 0.82 for predicting no change", "least_change_taken_as_resolved": "0.45 eV"}}}, "warnings": ["Nothing tests how far the two crystals would react in time, or whether this interface could be grown. Other faces, endings or oxygen contents can give very different values."], "caution": "Some of these results are doubtful; see the notes after them.", "substrate": {"formula": "TiSi", "space_group": "Pnma", "lattice_lengths_A": [6.5, 3.627, 4.988], "face": "(110)", "cells_in_the_ending": 1, "outer_planes_before_relaxing": "Ti, Si₂ at 0.6 Å, Ti at 1.1 Å, Ti at 1.6 Å", "on_the_relaxed_bare_face": "each element's outermost atom lies at a depth of 0.0 Å for Ti and 0.1 Å for Si", "bare_work_function_eV": 4.11}, "film": {"formula": "K", "space_group": "Im-3m", "lattice_lengths_A": [5.304, 5.304, 5.304], "face": "(100)", "cells_in_the_ending": 1, "outer_planes_before_relaxing": "K, K at 2.7 Å", "note": "The lattice lengths are the unstrained crystal's, and the bare levels the strained film's.", "bare_work_function_eV": 2.23}, "fit": "4 cells of K(100) on 3 of TiSi(110), with [01-1] along [1-10], in 111.4 Å² and 116 atoms; the film is strained by −0.2% and −0.8% in the plane and +1.5% along its normal", "values": {"work_of_separation_J_per_m2": 0.87, "shortest_distance_across_A": 3.19, "contact_potential_eV": -1.88}, "standard_errors": {}, "definitions": {"work_of_separation_J_per_m2": "The energy to part the interface into two relaxed slabs, with the film still strained.", "shortest_distance_across_A": "The shortest distance between an atom of the substrate and one of the film.", "contact_potential_eV": "The film's work function less the substrate's, on the bare faces that join."}, "search": ["the learned potential PET-MAD, with D3's dispersion, relaxed 32 placings of 2 pairs of endings, and has a work of separation of 0.89 J/m² for this one", "TiSi ends, before relaxing and in one cell of its face, in Ti, Si₂ at 0.6 Å, Ti at 1.1 Å, Ti at 1.6 Å"], "other_endings": ["in the same DFT with TiSi ending in Si, Ti at 0.4 Å, Ti at 0.9 Å, Si₂ at 1.4 Å (the cut goes through a plane of Si₂, and leaves it partly filled, with Si), which ranks 0.04 J/m² behind: contact potential −2.15 eV and work of separation 0.89 J/m², with a bare work function of 4.38 eV for TiSi and K–Si nearest across (its joined cell's furthest atom, of K, moved 2.00 Å; less sure, for a rearranged joined cell)"], "bonding": "shortest distance across 3.19 Å (K–Si, the film's atom first); contacts within 1.17 times their covalent radii and 0.7 Å of both atoms' shortest: K–Si 11.7 per nm² at 3.19–3.62 Å, K–Ti 11.7 per nm² at 3.33–3.98 Å", "structure": {"cell_A": [[0.0, 7.443, 0.0], [-14.964, 0.0, 0.0], [0.0, 0.0, 38.4]], "symbols": "Ti Si Si Ti Ti Si Si Ti Ti Si Si Ti Ti Si Si Ti Ti Si Si Ti Ti Si Si Ti Ti Si Si Ti Ti Si Si Ti Ti Si Si Ti Ti Si Si Ti Ti Si Si Ti Ti Si Si Ti Ti Si Si Ti Ti Si Si Ti Ti Si Si Ti Ti Si Si Ti Ti Si Si Ti Ti Si Si Ti Ti Si Si Ti Ti Si Si Ti Ti Si Si Ti Ti Si Si Ti Ti Si Si Ti Ti Si Si Ti K K K K K K K K K K K K K K K K K K K K", "substrate_atoms": 96, "positions_from_the_learned_potential_A": [[-8.03, 5.65, 7.42], [-5.54, 4.84, 7.49], [-8.19, 0.67, 7.72], [-5.61, 7.33, 8.37], [-9.34, 2.79, 8.8], [-6.79, 2.09, 8.97], [-9.29, 5.23, 9.48], [-6.86, 4.49, 9.85], [-8.13, 7.37, 10.3], [-5.73, 6.61, 10.76], [-8.17, 2.36, 11.0], [-5.62, 1.62, 11.4], [-9.34, 4.47, 11.91], [-6.76, 3.74, 12.3], [-9.25, 6.94, 12.57], [-6.84, 6.19, 12.99], [-8.12, 1.63, 13.46], [-5.72, 0.87, 13.86], [-8.2, 4.07, 14.16], [-5.62, 3.34, 14.54], [-9.34, 6.19, 15.05], [-6.79, 5.46, 15.45], [-9.24, 1.21, 15.68], [-6.84, 0.44, 16.18], [-8.1, 3.32, 16.62], [-5.65, 2.6, 16.96], [-8.16, 5.73, 17.47], [-5.62, 5.03, 17.62], [-9.35, 0.48, 18.04], [-6.74, 7.12, 18.79], [-9.46, 2.96, 19.02], [-6.97, 2.14, 18.96], [-3.04, 5.65, 7.42], [-0.55, 4.84, 7.49], [-3.21, 0.67, 7.72], [-0.62, 7.33, 8.37], [-4.35, 2.79, 8.8], [-1.81, 2.09, 8.97], [-4.31, 5.23, 9.48], [-1.87, 4.49, 9.85], [-3.14, 7.37, 10.3], [-0.75, 6.61, 10.76], [-3.18, 2.36, 11.0], [-0.63, 1.62, 11.4], [-4.35, 4.47, 11.91], [-1.77, 3.74, 12.3], [-4.27, 6.94, 12.57], [-1.85, 6.19, 12.99], [-3.13, 1.63, 13.46], [-0.73, 0.87, 13.86], [-3.21, 4.08, 14.17], [-0.64, 3.33, 14.55], [-4.35, 6.2, 15.04], [-1.79, 5.46, 15.46], [-4.25, 1.21, 15.68], [-1.85, 0.45, 16.16], [-3.11, 3.33, 16.63], [-0.66, 2.6, 16.99], [-3.19, 5.76, 17.44], [-0.64, 5.03, 17.67], [-4.36, 0.51, 18.06], [-1.77, 7.14, 18.75], [-4.47, 2.98, 19.04], [-2.0, 2.17, 19.0], [-13.02, 5.65, 7.42], [-10.52, 4.84, 7.49], [-13.18, 0.67, 7.72], [-10.6, 7.33, 8.37], [-14.33, 2.79, 8.8], [-11.78, 2.09, 8.97], [-14.28, 5.23, 9.48], [-11.85, 4.49, 9.85], [-13.11, 7.37, 10.3], [-10.72, 6.61, 10.76], [-13.16, 2.36, 11.0], [-10.61, 1.62, 11.4], [-14.33, 4.47, 11.91], [-11.75, 3.74, 12.3], [-14.24, 6.94, 12.57], [-11.83, 6.19, 12.99], [-13.11, 1.63, 13.46], [-10.71, 0.87, 13.86], [-13.19, 4.07, 14.16], [-10.61, 3.33, 14.54], [-14.33, 6.2, 15.05], [-11.78, 5.45, 15.45], [-14.23, 1.21, 15.67], [-11.83, 0.44, 16.15], [-13.09, 3.32, 16.62], [-10.64, 2.59, 16.97], [-13.16, 5.72, 17.47], [-10.59, 5.04, 17.62], [-14.33, 0.49, 18.04], [-11.74, 7.14, 18.73], [-14.42, 2.96, 19.06], [-11.97, 2.12, 18.99], [-0.99, 1.92, 30.98], [-0.99, 5.64, 28.29], [-0.99, 1.93, 25.6], [-0.85, 4.09, 21.97], [-14.68, 0.3, 21.34], [-8.47, 1.92, 30.98], [-8.47, 5.64, 28.29], [-8.47, 1.93, 25.6], [-7.68, 4.78, 21.14], [-9.27, 0.65, 21.46], [-4.73, 5.65, 30.98], [-4.73, 1.92, 28.29], [-4.73, 5.65, 25.6], [-4.72, 1.76, 22.19], [-3.96, 5.72, 20.79], [-12.21, 5.65, 30.98], [-12.21, 1.92, 28.29], [-12.21, 5.65, 25.6], [-12.19, 1.97, 23.74], [-12.0, 4.86, 20.98]], "relaxed_positions_A": [[-8.03, 5.65, 7.42], [-5.54, 4.84, 7.49], [-8.19, 0.67, 7.72], [-5.61, 7.33, 8.37], [-9.34, 2.79, 8.8], [-6.79, 2.09, 8.97], [-9.29, 5.23, 9.48], [-6.86, 4.49, 9.85], [-8.13, 7.37, 10.3], [-5.73, 6.61, 10.76], [-8.17, 2.36, 11.0], [-5.62, 1.62, 11.4], [-9.34, 4.47, 11.91], [-6.76, 3.74, 12.3], [-9.25, 6.94, 12.57], [-6.84, 6.19, 12.99], [-8.12, 1.63, 13.46], [-5.71, 0.87, 13.87], [-8.2, 4.09, 14.17], [-5.63, 3.35, 14.56], [-9.35, 6.21, 15.07], [-6.8, 5.48, 15.47], [-9.24, 1.24, 15.69], [-6.83, 0.48, 16.18], [-8.09, 3.35, 16.66], [-5.64, 2.62, 16.99], [-8.14, 5.77, 17.5], [-5.6, 5.06, 17.64], [-9.31, 0.54, 18.08], [-6.7, 7.14, 18.8], [-9.42, 2.99, 19.03], [-6.91, 2.15, 19.03], [-3.04, 5.65, 7.42], [-0.55, 4.84, 7.49], [-3.21, 0.67, 7.72], [-0.62, 7.33, 8.37], [-4.35, 2.79, 8.8], [-1.81, 2.09, 8.97], [-4.31, 5.23, 9.48], [-1.87, 4.49, 9.85], [-3.14, 7.37, 10.3], [-0.75, 6.61, 10.76], [-3.18, 2.36, 11.0], [-0.63, 1.62, 11.4], [-4.35, 4.47, 11.91], [-1.77, 3.74, 12.3], [-4.27, 6.94, 12.57], [-1.85, 6.19, 12.99], [-3.13, 1.63, 13.46], [-0.72, 0.87, 13.87], [-3.21, 4.09, 14.18], [-0.64, 3.35, 14.57], [-4.36, 6.21, 15.07], [-1.8, 5.48, 15.48], [-4.25, 1.24, 15.69], [-1.84, 0.48, 16.17], [-3.1, 3.36, 16.66], [-0.66, 2.63, 17.01], [-3.17, 5.79, 17.48], [-0.61, 5.05, 17.7], [-4.33, 0.57, 18.1], [-1.72, 7.17, 18.78], [-4.43, 3.01, 19.04], [-1.94, 2.18, 19.06], [-13.02, 5.65, 7.42], [-10.52, 4.84, 7.49], [-13.18, 0.67, 7.72], [-10.6, 7.33, 8.37], [-14.33, 2.79, 8.8], [-11.78, 2.09, 8.97], [-14.28, 5.23, 9.48], [-11.85, 4.49, 9.85], [-13.11, 7.37, 10.3], [-10.72, 6.61, 10.76], [-13.16, 2.36, 11.0], [-10.61, 1.62, 11.4], [-14.33, 4.47, 11.91], [-11.75, 3.74, 12.3], [-14.24, 6.94, 12.57], [-11.83, 6.19, 12.99], [-13.11, 1.63, 13.46], [-10.7, 0.87, 13.87], [-13.19, 4.09, 14.18], [-10.62, 3.35, 14.57], [-14.33, 6.22, 15.07], [-11.79, 5.47, 15.47], [-14.23, 1.25, 15.69], [-11.83, 0.48, 16.16], [-13.08, 3.35, 16.67], [-10.64, 2.61, 16.99], [-13.14, 5.76, 17.5], [-10.57, 5.06, 17.63], [-14.3, 0.55, 18.07], [-11.68, 7.17, 18.74], [-14.39, 2.99, 19.07], [-11.91, 2.14, 19.05], [-0.94, 1.94, 31.11], [-0.94, 5.66, 28.42], [-0.94, 1.95, 25.73], [-0.82, 4.26, 21.99], [-14.62, 0.4, 21.39], [-8.42, 1.94, 31.11], [-8.42, 5.66, 28.42], [-8.42, 1.95, 25.73], [-7.77, 4.92, 21.11], [-9.28, 0.74, 21.5], [-4.68, 5.67, 31.11], [-4.68, 1.94, 28.42], [-4.68, 5.67, 25.73], [-4.67, 1.81, 22.23], [-4.0, 5.78, 20.79], [-12.16, 5.67, 31.11], [-12.16, 1.94, 28.42], [-12.16, 5.67, 25.73], [-12.14, 2.04, 23.84], [-12.01, 4.92, 20.97]], "largest_force_eV_per_A": 0.033}, "notes_on_the_results": {"warnings": ["The joined cell has rearranged, moving an atom of K in K by 2.3 Å, and another search could end elsewhere."]}, "run_times": ["structure search with the learned potential PET-MAD and D3 (116 atoms): 217 s on 16 vCPUs (AMD EPYC).", "r²SCAN+rVV10 relaxation of a slab in our DFT code, 4 runs (96 to 116 atoms): 74 to 238 s each on 16 vCPUs (AMD EPYC, Intel Xeon).", "r²SCAN+rVV10 single point of a slab in our DFT code, 4 runs (96 to 116 atoms): 24 to 172 s each on 16 vCPUs (AMD EPYC).", "r²SCAN+rVV10 relaxation of a slab in our DFT code (20 atoms): 31 s on 16 vCPUs (AMD EPYC).", "r²SCAN+rVV10 single point of a slab in our DFT code (20 atoms): 46 s on 16 vCPUs (AMD EPYC)."]}